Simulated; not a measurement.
{"film": "hydrogenated amorphous silicon, with 10% H", "guest": "Bi", "method": "Plane-wave PAW DFT in our DFT code, at Γ, in fixed periodic cells with one added atom of the guest. Many starts were proposed by a learned potential, and r²SCAN found every structure here, with a cutoff of 330 eV, coarse grids and a held total spin. Energies are single points at those structures, with a free spin and the program's search for lower electronic states, in r²SCAN, r²SCAN+rVV10 and PBEsol at 570 eV, and in HSE06 and DD-PBE0 at 510 eV. (The cutoffs are smooth, and the program's warnings quote their upper ends, 10% higher.) Another method may prefer another site, spin or path than r²SCAN's. DD-PBE0 is PBE0 with 1/ε∞ of exact exchange, here 0.09. A full shell with a wide gap was tested for a magnetic state only in r²SCAN. There is no spin–orbit coupling, and no thermal or zero-point term. A cell's highest filled and lowest empty Kohn–Sham levels are given where they lie at the guest, shifted for its images, which can put them outside the gap.", "cells": "The film is modelled by 6 periodic cells, with no surface, which were chosen from 20 for a low energy, a wide gap and few dangling bonds. First learned NEP potentials quenched them from the melt at a median rate of about 20 K/ps and a chosen density, with springs against gas molecules, and the learned PET-MAD-S 1.6 annealed those. r²SCAN, in an earlier build of our DFT code, then aged each by keeping whichever of over 100 local disturbances lowered it, and r²SCAN+rVV10 relaxed it to zero stress. This record uses 3 of them.", "check_against_measurements": "We found no measured energy of solution or charge level to check these against. Ten ions' bonds in silica, two silicate glasses and As₂Se₃ were a mean of 3.7% from those in X-ray absorption, and mostly too long, which missed our mark of 3%. The measured ions have compensating charges nearby, which these lack, and six are in a glass of another composition.", "known_errors": "Cells scatter by a median 0.14 eV, and in 10 trials another seed's first search moved the stablest energy by a mean of 0.15 eV (each about 6% of a typical one), and at worst by 0.65 eV. In cells four times as large, 9 energies at charge +1 moved by a mean of 0.02 eV (about 1%), 16 at +2 by 0.10 eV (2%), and 10 at higher charges by 0.25 eV (5%), and at worst by 0.53 eV. About a tenth of charged sites have a potential that is centred away from the guest, and can be further off. VASP's r²SCAN, at the same structures, differed from 21 energies of solution by a mean of 0.04 eV (1.5%). A search twice as hard found a site over 0.1 eV lower for 16 of 81 charges, and ended that much higher for 3. Real films have rarer and deeper sites, and other defects, than a few small cells do, and their density may differ.", "film_alone": {"atoms_in_a_cell": {"H": 12, "Si": 108}, "density_g_per_cm3": 2.16, "r²SCAN_permittivity_at_Γ_as_a_median_of_three_cells": {"static": 11.52, "optical": 11.04}, "gap_at_Γ_eV": {"r²SCAN": 1.27, "r²SCAN+rVV10": 1.26, "PBEsol": 1.04, "HSE06": 1.65, "DD-PBE0": 1.51}}, "definitions": "An energy of solution is that of moving one atom from its own crystal (rhombohedral Bi, relaxed in each semilocal method on a dense mesh), or from the vacuum, to the lowest site found in a cell. Any electrons go to or from the middle of that method's gap. A real contact sets another Fermi level, and each eV higher adds the charge × 1 eV, so a negative energy needn't mean that the metal dissolves. A charge is the whole cell's, and needn't be the guest's oxidation state. Its images are corrected by Kumagai and Oba's scheme. Charges from −1 to +5 were tried. A learned potential relaxed over 100 starts in a cell, in its voids and its bonds, and at each charge r²SCAN relaxed the lowest few and some others. In cell 2 r²SCAN also started from low sites found there for Tl. The guest replaces no atom, so a slow reaction with the film could end lower. A charge has values only if r²SCAN leaves no loose electron, hole or spin in the film in at least half of the cells, though the film's own bonds may take up or give a pair of electrons. A level under 0 or over the gap lies in a band. Two of the film's atoms count as bonded up to 0.33 Å over their covalent radii's sum, unless both are Si, Ge, B or P and they share two or more N, O or C neighbours. A bond is listed as broken or made only if their distance also changes by over 0.5 Å, and a metal's contacts with metals, Si or Ge aren't listed.", "stablest_charge_at_mid-gap": {"r²SCAN": "0", "r²SCAN+rVV10": "0", "PBEsol": "0", "HSE06": "0", "DD-PBE0": "0"}, "its_mean_energy_of_solution_eV": {"from_its_crystal": {"r²SCAN": -0.24, "r²SCAN+rVV10": -0.41, "PBEsol": -0.31}, "from_the_free_atom": {"r²SCAN": -2.52, "r²SCAN+rVV10": -2.96, "PBEsol": -3.21, "HSE06": -2.44, "DD-PBE0": -2.53}}, "references'_moments_μB": {"the_free_atom": 3.0}, "mean_charge_levels_over_the_valence_edge_eV": {"r²SCAN": {"+1/0": 0.36, "0/−1": 0.87}, "r²SCAN+rVV10": {"+1/0": 0.36, "0/−1": 0.86}, "PBEsol": {"+1/0": 0.31, "0/−1": 0.63}, "HSE06": {"+1/0": 0.59, "0/−1": 1.07}, "DD-PBE0": {"+1/0": 0.53, "0/−1": 0.93}}, "methods_agree_on": {"the_stablest_charge": true, "the_sign_from_its_crystal": true, "the_sign_from_the_free_atom": true}, "by_charge": {"−1": {"mean_from_its_crystal_eV": {"r²SCAN": 0.0, "r²SCAN+rVV10": -0.18, "PBEsol": -0.2}, "mean_from_the_free_atom_eV": {"r²SCAN": -2.28, "r²SCAN+rVV10": -2.72, "PBEsol": -3.1, "HSE06": -2.2, "DD-PBE0": -2.35}, "r²SCAN_lowest_sites": {"cell 1": {"from_its_crystal_eV": -0.55, "charge_correction_in_that_eV": 0.11, "film's_bonds_changed": {"broken": {"Si–Si": 2}, "made": {"Si–Si": 1}}, "neighbours_Å": "Si 2.70, Si 2.70, Si 2.86", "cell's_moment_μB": 0, "atoms_within_3.6_Å_of_the_guest_xyz": "Si 2.35 -0.99 0.87; Si 1.23 2.24 -0.86; Si 0.15 1.30 2.54; H -0.68 -0.58 -2.82; H -1.16 -2.65 1.27; H -2.98 -0.66 0.84; H -2.88 -0.15 -1.50; H 0.86 -3.16 -1.04; Si 2.15 2.51 1.32"}, "cell 2": {"from_its_crystal_eV": 0.99, "charge_correction_in_that_eV": 0.12, "film's_bonds_changed": {"broken": {"Si–Si": 1}}, "neighbours_Å": "Si 2.61, Si 2.69, Si 3.02, Si 3.06", "cell's_moment_μB": 0, "atoms_within_3.6_Å_of_the_guest_xyz": "Si 0.33 2.55 0.44; Si 2.69 -0.03 0.01; Si -0.29 -0.98 2.85; Si -2.42 -0.47 1.81; Si 2.24 -2.29 -0.20; Si 0.08 1.00 -3.12; Si 0.96 2.69 -1.78; Si 0.58 -2.87 -1.76"}, "cell 3": {"from_its_crystal_eV": -0.45, "charge_correction_in_that_eV": 0.11, "film's_bonds_changed": {"broken": {"Si–Si": 2}, "made": {"Si–Si": 1}}, "neighbours_Å": "Si 2.69, Si 2.76, Si 2.94", "cell's_moment_μB": 0, "atoms_within_3.6_Å_of_the_guest_xyz": "Si 2.38 0.19 -1.23; H -1.95 -0.20 1.93; Si -1.22 1.85 -1.64; Si 0.68 1.43 2.48; H -0.31 -3.25 0.57; H -0.04 2.30 -2.46; Si -1.69 0.91 2.90; H -3.50 -0.17 0.16; H -2.65 -1.93 1.43"}}}, "0": {"mean_from_its_crystal_eV": {"r²SCAN": -0.24, "r²SCAN+rVV10": -0.41, "PBEsol": -0.31}, "mean_from_the_free_atom_eV": {"r²SCAN": -2.52, "r²SCAN+rVV10": -2.96, "PBEsol": -3.21, "HSE06": -2.44, "DD-PBE0": -2.53}, "r²SCAN_lowest_sites": {"cell 1": {"from_its_crystal_eV": -0.91, "film's_bonds_changed": {"broken": {"Si–Si": 4}, "made": {"Si–Si": 2}}, "neighbours_Å": "Si 2.67, Si 2.72, Si 2.77", "cell's_moment_μB": 1.0, "guest's_Hirshfeld_moment_μB": 0.01, "atoms_within_3.6_Å_of_the_guest_xyz": "Si -0.39 0.87 2.49; Si 2.09 -1.37 1.06; Si 1.28 2.40 -0.51; H -0.96 -1.07 -2.74; H 1.78 0.36 -2.70; H -3.15 -0.63 -1.37; H -3.20 -1.09 0.97; H -1.36 -2.99 1.31"}, "cell 2": {"from_its_crystal_eV": 0.76, "film's_bonds_changed": {"broken": {"Si–Si": 1}}, "neighbours_Å": "Si 2.62, Si 2.71, Si 3.03, Si 3.14", "cell's_moment_μB": 1.0, "guest's_Hirshfeld_moment_μB": 0.28, "atoms_within_3.6_Å_of_the_guest_xyz": "Si 0.35 2.55 0.52; Si 2.71 -0.08 0.09; Si -2.37 -0.51 1.82; Si -0.27 -1.03 2.95; Si 0.09 0.96 -3.10; Si 2.26 -2.33 -0.15; Si 0.98 2.64 -1.71; Si 0.60 -2.93 -1.71"}, "cell 3": {"from_its_crystal_eV": -0.57, "film's_bonds_changed": {"broken": {"Si–Si": 2}, "made": {"Si–Si": 1}}, "neighbours_Å": "Si 2.71, Si 2.76, Si 3.03", "cell's_moment_μB": 1.0, "guest's_Hirshfeld_moment_μB": 0.33, "atoms_within_3.6_Å_of_the_guest_xyz": "Si 2.41 0.21 -1.23; H -1.94 -0.20 1.95; Si -1.21 1.88 -1.63; Si 0.69 1.45 2.56; H -0.32 -3.26 0.60; H -0.03 2.31 -2.44; Si -1.68 0.91 2.92; H -3.50 -0.17 0.19; H -0.02 -2.31 -2.72; H -2.65 -1.93 1.46"}}}, "+1": {"mean_from_its_crystal_eV": {"r²SCAN": 0.03, "r²SCAN+rVV10": -0.14, "PBEsol": -0.1}, "mean_from_the_free_atom_eV": {"r²SCAN": -2.25, "r²SCAN+rVV10": -2.69, "PBEsol": -3.0, "HSE06": -2.21, "DD-PBE0": -2.3}, "r²SCAN_lowest_sites": {"cell 1": {"from_its_crystal_eV": -0.65, "charge_correction_in_that_eV": 0.1, "film's_bonds_changed": {"broken": {"Si–Si": 4}, "made": {"Si–Si": 2}}, "neighbours_Å": "Si 2.67, Si 2.71, Si 2.77", "cell's_moment_μB": 0, "atoms_within_3.6_Å_of_the_guest_xyz": "Si -0.34 0.85 2.51; Si 2.10 -1.39 1.00; Si 1.28 2.39 -0.57; H -1.00 -1.10 -2.79; H 1.77 0.32 -2.75; H -3.18 -1.08 0.90; H -1.38 -2.99 1.25; H -3.16 -0.65 -1.46"}, "cell 2": {"from_its_crystal_eV": 1.0, "charge_correction_in_that_eV": 0.1, "film's_bonds_changed": {"broken": {"Si–Si": 1}}, "neighbours_Å": "Si 2.64, Si 2.74, Si 3.02, Si 3.09, Si 3.17", "cell's_moment_μB": 0, "atoms_within_3.6_Å_of_the_guest_xyz": "Si 0.39 2.52 0.69; Si 2.72 -0.17 0.24; Si -2.28 -0.59 1.89; Si 0.12 0.84 -2.97; Si 1.03 2.56 -1.54; Si -0.19 -1.11 3.10; Si 2.29 -2.42 -0.02; Si 0.64 -3.03 -1.58"}, "cell 3": {"from_its_crystal_eV": -0.24, "charge_correction_in_that_eV": 0.08, "film's_bonds_changed": {"broken": {"Si–Si": 3}, "made": {"Si–Si": 2}}, "neighbours_Å": "Si 2.71, Si 2.71, Si 2.78", "cell's_moment_μB": 0, "atoms_within_3.6_Å_of_the_guest_xyz": "Si 0.66 1.40 2.22; Si 2.42 0.30 -1.19; Si -1.22 1.96 -1.56; H -1.96 -0.08 2.02; H -0.31 -3.14 0.70; H -0.02 2.38 -2.36; H -0.01 -2.19 -2.67; Si -1.64 1.03 2.96; H -3.54 -0.08 0.27; H -2.66 -1.82 1.53"}}}}, "charges_with_no_value": {"+2": "In r²SCAN a hole lies in the film, or in a new bond between its anions, in most or all of the cells.", "+3": "In r²SCAN a hole lies in the film, or in a new bond between its anions, in most or all of the cells.", "+4": "In r²SCAN a hole lies in the film, or in a new bond between its anions, in most or all of the cells.", "+5": "In r²SCAN a hole lies in the film, or in a new bond between its anions, in most or all of the cells."}, "doubts": ["Some of these results are doubtful; see the notes after them."], "notes_on_the_results": {"doubts": ["At charge −1 in cell 2, in PBEsol, an electron lies in the film, away from the guest.", "At charge −1 in cell 2, the program questions the state or energy in HSE06 and DD-PBE0 (gap_may_close).", "At charge −1 in cell 3, a site that was lower only by the film's own settling was passed over.", "At charge 0 in cell 1, in r²SCAN, r²SCAN+rVV10, PBEsol, HSE06 and DD-PBE0, much of the spin lies in the film, away from the guest.", "At charge 0 in cell 2, the program questions the state or energy in DD-PBE0 (gap_may_close).", "At charge 0 in cell 3, in PBEsol, a hole lies in the film, or in a new bond between its anions.", "At charge 0 in cell 3, a site that was lower only by the film's own settling was passed over.", "At charge 0, the cells' sites rank quite differently in PBEsol than in r²SCAN, so the mean there is probably too high, and its levels unsure.", "At charge +1 in cell 3, a site that was lower only by the film's own settling was passed over.", "At charge +1 in cell 3, the film ends 0.25 eV lower in r²SCAN once the guest is taken out again, and that gain isn't counted.", "At charge +1, the cells' sites rank quite differently in PBEsol than in r²SCAN, so the mean there is probably too high, and its levels unsure."]}, "run_times": ["the guest's starting places, by geometry alone, 3 runs: 10 to 16 s each on 4 vCPUs (AMD EPYC 9755).", "relaxations with a learned potential, and not DFT, 42 runs (121 atoms): 2 to 18 s each on one shared H100.", "relaxations at each charge, in r²SCAN at the searches' cutoff, in our DFT code, 3 runs (121 atoms): 150 to 272 s each on one H100.", "single points in r²SCAN, then r²SCAN+rVV10, then PBEsol, with the search for lower states, in our DFT code, 12 runs (120 to 121 atoms): 88 to 348 s each on 8 vCPUs (AMD EPYC, AMD EPYC 9755).", "single points in HSE06, then DD-PBE0, with the search for lower states, in our DFT code, 3 runs (120 atoms): 24 to 35 s each on one H200.", "relaxations of the film with the guest taken out, in r²SCAN at the searches' cutoff, in our DFT code, 7 runs (120 atoms): 530 to 2,610 s each on 4 vCPUs (AMD EPYC 9755).", "single points in r²SCAN, with the search for lower states, in our DFT code, 6 runs (120 atoms): 59 to 219 s each on 8 vCPUs (AMD EPYC 9755).", "single points in HSE06, then DD-PBE0, with the search for lower states, in our DFT code, 9 runs (121 atoms): 21 to 41 s each on one H100.", "relaxations at each charge, in r²SCAN at the searches' cutoff, in our DFT code, 4 runs (121 atoms): 677 to 2,772 s each on 4 vCPUs (AMD EPYC 9755).", "the free atom in r²SCAN, in our DFT code (1 atoms): 50 s on 8 vCPUs (AMD EPYC).", "the free atom in r²SCAN+rVV10, in our DFT code (1 atoms): 84 s on 8 vCPUs (AMD EPYC).", "the free atom in PBEsol, in our DFT code (1 atoms): 26 s on 8 vCPUs (AMD EPYC).", "the free atom in HSE06, in our DFT code (1 atoms): 40 s on 8 vCPUs (AMD EPYC).", "the free atom in DD-PBE0, in our DFT code (1 atoms): 50 s on 8 vCPUs (AMD EPYC 9755).", "the guest's own crystal, relaxed in r²SCAN, in our DFT code (2 atoms): 26 s on 8 vCPUs (AMD EPYC).", "the guest's own crystal, relaxed in r²SCAN+rVV10, in our DFT code (2 atoms): 35 s on 8 vCPUs (AMD EPYC).", "the guest's own crystal, relaxed in PBEsol, in our DFT code (2 atoms): 16 s on 8 vCPUs (AMD EPYC)."]}